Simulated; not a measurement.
{"formula": "Sc4BBi2", "space_group": "I4/mmm", "property": "surface energy and work function", "of": {"face": "(1 0 3)", "terminations": ["Sc, with ScB at 1.57 Å beneath it as cut", "Bi, with Sc at 1.48 Å beneath it as cut"]}, "method": {"name": "r²SCAN on a slab", "program": "dft", "known_error": "In our r²SCAN tests, work functions were 0.2 eV too low on average and up to 0.7 (37 faces of 16 crystals), and five elements' mean surface energies within 21% of measurement; compounds' are untested."}, "notes": ["The surface stress is rough: in our test on one face of a metal, it went from 0.8 to 1.9 N/m with the mesh and the thickness.", "The cut isn't flat, but goes round some atoms.", "The cut breaks 19.1 Sc–Bi (3.04 to 3.26 Å), 8.5 Sc–Sc (3.26 to 3.27 Å) and 2.1 Sc–B (2.30 Å) bonds per nm², for the two new faces together.", "The slab's two sides differ, so its energy and stress are their means, and any pair of numbers is in the order of the terminations.", "The slab is bare and stoichiometric. A learned potential (PET-OMat) chose its cut and starting positions, from which r²SCAN relaxed it, with its middle held. A reconstruction may have been missed, and no other thickness was tried.", "The values leave out spin–orbit coupling."], "values": {"mean_surface_energy_J_per_m2": 1.14, "work_function_eV": [2.91, 3.94], "mean_tensile_surface_stress_averaged_over_directions_N_per_m": 0.8, "outer_atoms_move_out_from_slab_middle_A": [{"Sc": -0.25}, {"Bi": -0.15}]}, "structure": {"cell": {"a": 4.607, "c": 15.099}, "sites": [["Sc", "4c", 0, 0.5, 0], ["Sc", "4e", 0, 0, 0.154], ["B", "2a", 0, 0, 0], ["Bi", "4e", 0, 0, 0.3551]], "relaxed_in": "r²SCAN", "starting_structure": "a calculated one from the Alexandria database", "slab": {"atoms": 28, "thickness_A": 13.6, "surface_cell": {"a": 4.61, "b": 10.49, "gamma": 102.7}}}, "ground_state": {"method": "r²SCAN", "program": "dft", "energy_above_hull_meV_per_atom": 7, "magnetic_order": "none"}, "notes_on_the_results": {"notes": ["Another cut of this face gives 1.19 J/m²."]}, "run_times": {"this_property": ["The learned potential PET-OMat, first guess at the structure, which DFT may not use (7 atoms): 7 s on 4 vCPUs (AMD EPYC).", "The learned potential PET-OMat, screening and relaxations of candidate slabs, 3 runs (at most 112 atoms): from 47 s (1 face) to 3.7 min (14 faces) on 16 vCPUs (AMD EPYC), summing to 5.4 min.", "r²SCAN relaxation in a fixed cell, 6 runs (cell with vacuum): from 9 s (14 atoms, 64 k-points, 4 steps) to 6.1 min (56 atoms, 20 k-points, 6 steps) on 16 vCPUs, summing to 16 min.", "r²SCAN single point, 4 runs: from 53 s (14 atoms, 144 k-points, cell with vacuum) to 5.0 min (7 atoms, 1,440 k-points) on 4 vCPUs (Intel Xeon), summing to 11 min.", "r²SCAN single point, 7 runs: from 23 s (14 atoms, 630 k-points) to 6.3 min (56 atoms, 42 k-points, cell with vacuum) on 16 vCPUs, summing to 16 min.", "Together these used 11 vCPU-hours.", "These runs were for 6 cuts of its faces together."]}}